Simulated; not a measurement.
{"formula": "ZrO2", "space_group": "Pbca", "property": "point defect", "of": {"defect": "O vacancy", "site": ["O", "8c", 0.1277, 0.7104, 0.3742]}, "method": {"name": "DD-RSH-CAM supercell at one k-point, with the atoms held where r²SCAN left them after a search in PBEsol, and corrected for its size", "program": "VASP 6.6.1, with our DFT code for the band gap and the permittivities, and pydefect 0.10.1 for the correction", "known_error": "Seven anion vacancies' levels were 0.2 eV from measured ones on average."}, "notes": ["VASP then ran DD-RSH-CAM on three of the defect's structures and on the perfect cell, with the atoms held. Those are the states that were stable in r²SCAN or might become so, and the hybrid hasn't tested any other charge. The valence-band top is the perfect cell's highest level, moved by r²SCAN's step from its k-point to the true top, and the gap of 6.3 eV is DD-RSH-CAM's by our DFT code. DD-RSH-CAM's share of exact exchange falls from 100% at short range to 20% at long range, which is the inverse of the crystal's electronic permittivity, and is half way between at 0.3 Å. Where a band edge is made of d levels whose shell isn't full, DD-RSH-CAM's gap can be far too wide: by 1 to 3 eV in the monoxides from MnO to NiO (Liu et al., 2020, J. Phys.: Condens. Matter 32, 015502). In our tests it is 0.7 eV too wide in TiO₂, whose shell is empty, and in LiCoO₂, whose cobalt has no moment, it is 6.5 eV where HSE06 gives 4.2.", "The remaining notes are on the crystal's structure and ground state.", "The gap in r²SCAN is typically 20 to 30% too narrow, by our tests."], "caution": "Some of these results are doubtful; see the notes after them.", "values": {"host_band_gap_eV": 6.29, "stable_charges": [2, 1, 0], "further_charges_may_be_stable": true, "transition_levels": [{"charges": "+2/+1", "above_valence_band_eV": 4.37, "below_conduction_band_eV": 1.92}, {"charges": "+1/0", "above_valence_band_eV": 4.83, "below_conduction_band_eV": 1.46}]}, "structure": {"cell": {"a": 5.099, "b": 10.092, "c": 5.27}, "sites": [["Zr", "8c", 0.247, 0.1156, 0.0342], ["O", "8c", 0.0021, 0.0222, 0.7388], ["O", "8c", 0.1277, 0.7104, 0.3742]], "relaxed_in": "r²SCAN", "starting_structure": "a calculated one from the Materials Project"}, "ground_state": {"method": "r²SCAN", "program": "our DFT code", "energy_above_hull_meV_per_atom": 13, "magnetic_order": "none"}, "notes_on_the_results": {"notes": ["Charges from +2 to 0 were calculated, in a supercell of 96 atoms whose images lie 10.5 Å apart. There, at one mean-value k-point, away from Γ, VASP relaxed seven defect structures with PBEsol, and then, with r²SCAN, the best at each charge that the defect held. A relaxation stops, often at its first step in the second functional, once it is predicted to gain under 4 meV more in the first or 8 meV in the second, and that gain is counted. One that runs out of steps may have up to 50 meV left. The size correction (after Kumagai and Oba) uses a static permittivity of 22 to 28 by axis. Of two sites it is on the one that is lowest at a charge of +2, by 0.09 eV in PBEsol. Its other charges were started only there, and on another site its levels may differ.", "As the Fermi level rises through the gap, the defect's charge goes from +2 to +1, then 0. (+2/+1) lies 4.37 eV above the valence-band top and 1.92 eV below the conduction-band bottom. (+1/0) lies 4.83 eV above the valence-band top and 1.46 eV below the conduction-band bottom. No negative state was found to be stable in the gap.", "Counting from the valence-band top, the study from r²SCAN's energies, in HSE06's gap of 5.4 eV, has (+2/+1) at 3.65 eV; (+1/0) at 4.14 eV. That puts (+2/+1) 1.73 eV and (+1/0) 1.24 eV below HSE06's conduction-band bottom.", "At a charge of +2, its 3 nearest Zr (at first 2.05 to 2.19 Å away) move about 0.25 Å outwards. At a charge of +1, with one unpaired electron and 66% of the atoms' spin on three Zr, its 3 nearest Zr (at first 2.05 to 2.19 Å away) move about 0.1 Å outwards. At a charge of 0, its 3 nearest Zr (at first 2.05 to 2.19 Å away) move by under 0.05 Å on average.", "No run was made at a negative charge, since the search stops where PBEsol shows no level of the defect's own for more electrons, so such a state isn't ruled out.", "The remaining notes are on the crystal's structure and ground state.", "The crystal lies 13 meV per atom above another structure of this formula, a measured one (COD 2300296) in space group P2_1/c."]}, "run_times": {"this_property": ["Our DFT code, r²SCAN DFPT permittivity and Born charges with their ground state (24 atoms, 48 k-points, further k-points of its own for the field's response): 17 s on 16 vCPUs (AMD EPYC).", "Our DFT code, RPA@r²SCAN dielectric matrix at one q-point with its ground state (24 atoms, 4 k-points, 1,131 empty bands, 150 eV screening cutoff): 21 s on 16 vCPUs (AMD EPYC).", "Our DFT code, DD-RSH-CAM single point (24 atoms, 18 k-points): 45 s on 16 vCPUs (AMD EPYC).", "Our DFT code, DD-RSH-CAM's screened stand-in single point with band energies (24 atoms, 18 k-points, bands at 3 k-points): 81 s on 16 vCPUs (AMD EPYC).", "Our DFT code, r²SCAN single point (24 atoms, 48 k-points): 15 s on 4 vCPUs (AMD EPYC).", "Our DFT code, HSE06 single point with band energies (24 atoms, 18 k-points, bands at 3 k-points): 66 s on 16 vCPUs (AMD EPYC).", "Our DFT code, r²SCAN single point with band energies (24 atoms, 64 k-points, bands at 4 k-points): 18 s on 4 vCPUs (AMD EPYC).", "Our DFT code, r²SCAN DFPT Γ-point phonons, permittivity and Born charges with their ground state (24 atoms, 48 k-points, further k-points of its own for the field's response): 71 s on 16 vCPUs (AMD EPYC).", "pydefect, finite-size charge corrections, 9 runs: 2 to 3 s each on 4 vCPUs (AMD EPYC), summing to 20 s.", "Its runs, timed or not, include those on the perfect crystal, and the semilocal search for the defect's structures."]}}